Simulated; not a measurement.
{"formula": "ScRhB4", "space_group": "Cmmm", "property": "electric field gradients and quadrupole couplings", "method": {"name": "r²SCAN", "program": "dft", "known_error": "In our tests on 74 crystals, 83 quadrupole couplings of various elements lay typically 10% from the measured ones, and within 25% four times in five, though small ones can be far off."}, "notes": ["The gradients are for atoms at rest. Vzz is the tensor's principal value of largest size. A coupling is the size of eQVzz/h, for the isotope's tabulated quadrupole moment Q (Stone, IAEA, INDC(NDS)-0833, 2021). A site's number counts its element's sites in the structure's order."], "caution": "Some of these results are doubtful; see the notes after them.", "structure": {"cell": {"a": 7.236, "b": 9.174, "c": 3.416}, "sites": [["Sc", "4i", 0, 0.2027, 0], ["Rh", "4g", 0.3094, 0, 0], ["B", "4h", 0.1177, 0, 0.5], ["B", "4j", 0, 0.4058, 0.5], ["B", "8q", 0.222, 0.3393, 0.5]], "relaxed_in": "r²SCAN", "starting_structure": "a calculated one, made by putting other elements into a structure from the Materials Project or the Crystallography Open Database and relaxing it with the learned potential PET-OMat"}, "values": {"sites": {"Sc": {"Vzz_1e21_V_per_m2": 0.23, "asymmetry": 0.46, "isotope": "45Sc", "quadrupole_coupling_size_MHz": 1.25, "highest_NQR_line_MHz": 0.262}, "Rh": {"Vzz_1e21_V_per_m2": 1.62, "asymmetry": 0.7}, "B1": {"Vzz_1e21_V_per_m2": -0.96, "asymmetry": 0.3, "Vzz_axis": "along a (towards a neighbouring B)", "isotope": "11B", "quadrupole_coupling_size_MHz": 0.942, "highest_NQR_line_MHz": 0.478}, "B2": {"Vzz_1e21_V_per_m2": 1.27, "asymmetry": 0.22, "Vzz_axis": "along c", "isotope": "11B", "quadrupole_coupling_size_MHz": 1.24, "highest_NQR_line_MHz": 0.627}, "B3": {"Vzz_1e21_V_per_m2": -1.07, "asymmetry": 0.64, "Vzz_axis": "at 24° to its shortest bond (to B)", "isotope": "11B", "quadrupole_coupling_size_MHz": 1.05, "highest_NQR_line_MHz": 0.558}}}, "ground_state": {"method": "r²SCAN", "program": "dft", "energy_above_hull_meV_per_atom": 8, "magnetic_order": "none"}, "notes_on_the_results": {"notes": ["By Löwdin's projections, B1's p orbital along the axis of Vzz holds 0.91 electrons, and the two across it 0.85 each on average; B2's p orbital along the axis of Vzz holds 0.84 electrons, and the two across it 0.89 each on average; B3's p orbital along the axis of Vzz holds 0.92 electrons, and the two across it 0.86 each on average. These counts move charge from anions to cations, so they compare only between sites with like neighbours, and to about 0.03 electron. In our tests an imbalance of under 0.2 electron followed the gradient poorly.", "At Sc and Rh, a coarser mesh of k-points may change the gradient by up to a quarter, or by 0.04 × 10²¹ V/m² where it is small."]}, "run_times": {"this_property": ["r²SCAN single point with electric field gradients (12 atoms, 1,620 k-points): 8 s on 16 vCPUs (AMD EPYC).", "r²SCAN single point with electric field gradients (12 atoms, 784 k-points): 18 s on 4 vCPUs (AMD EPYC).", "r²SCAN single point (12 atoms, 784 k-points): 27 s on 4 vCPUs (AMD EPYC).", "Together these used 5.1 vCPU-minutes."]}}